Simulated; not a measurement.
{"material": "Cmcm CsCuO(010) on P6₃/mmc Zr₂N₂S(0001)", "family": "junctions of semiconductors and insulators", "design": {"substrate": "Zr2N2S", "film": "CsCuO", "fit": 1}, "method": "One abrupt interface between two stoichiometric slabs in vacuum, at 0 K, with the film strained to the substrate. Indices are on the axes of each space group's standard setting. Each crystal was relaxed beforehand in r²SCAN+rVV10 in VASP. The learned potential PET-MAD ranked its faces and endings, and with D3 chose the arrangement, and but for magnetic metals and some other magnets set the film's thinning and inner displacements and each slab's far face, which DFT holds as they are. r²SCAN+rVV10 in our DFT code (PAW, 480 eV, dipole correction) relaxed up to 6 Å on each side of the interface, and the same atoms of each slab alone, for up to three pairs of endings. The values are those of the pair with the highest work of separation less the cost of its two cuts, which is the potential's less what the bare slabs gain in DFT. Band edges are those of the unstrained bulk crystals in HSE06, plus any spin–orbit shift from r²SCAN in VASP, lined up by the atoms' potentials in each slab's middle, and followed to the interface along any field there.", "check_against_measurements": {"summary": "The valence offsets were compared with published measurements on 103 pairs, whatever face was measured, and the conduction offsets on 40, many of them derived from measured gaps. They were 0.91 and 0.93 eV off (root mean square). Half of the valence offsets were within 0.38 eV, but 19 missed by over 1 eV, and the worst by 3.9 eV. Sorted afterwards, those with a face that is said to be made neutral by a partly filled plane, or with a warning of a field, did no better than predicting no change, and those with a gap of over 6 eV were about 1.2 eV off. The work and the dipole are unchecked. About a fifth of the library was added after this comparison: most of its magnets, ordered alloys and semimetals, every crystal of over 24 atoms, and those with Pr, Nd or a noble gas.", "properties": {"valence offset": {"bar": "missed, with a mean error in a change of 0.92 eV, against a bar of 0.35 and 1.76 for predicting no change", "least_change_taken_as_resolved": "0.95 eV"}, "conduction offset": {"bar": "missed, with a mean error in a change of 0.70 eV, against a bar of 0.35 and 1.42 for predicting no change", "least_change_taken_as_resolved": "0.95 eV"}}}, "warnings": ["Nothing tests how far the two crystals would react in time, or whether this interface could be grown. Other faces, endings or oxygen contents can give very different values."], "caution": "Some of these results are doubtful; see the notes after them.", "substrate": {"formula": "Zr2N2S", "space_group": "P6_3/mmc", "lattice_lengths_A": [3.612, 3.612, 12.842], "face": "(0001)", "cells_in_the_ending": 1, "outer_planes_before_relaxing": "N, Zr at 0.4 Å, S at 2.3 Å", "on_the_relaxed_bare_face": "each element's outermost atom lies at a depth of 0.0 Å for N, 0.5 Å for Zr and 2.4 Å for S", "hse06_gap_eV": 1.43, "r2scan_rvv10_gap_without_spin_orbit_coupling_eV": 0.88, "spin_orbit_coupling_included": true, "bare_ionisation_energy_eV": 5.73, "bare_electron_affinity_eV": 4.3}, "film": {"formula": "CsCuO", "space_group": "Cmcm", "lattice_lengths_A": [6.007, 10.218, 4.916], "face": "(010)", "cells_in_the_ending": 1, "outer_planes_before_relaxing": "Cs, O at 0.5 Å, Cu₂ at 1.8 Å", "on_the_relaxed_bare_face": "each element's outermost atom lies at a depth of 0.0 Å for Cs, 0.6 Å for O and 1.6 Å for Cu", "note": "The lattice lengths are the unstrained crystal's, and the bare levels the strained film's.", "hse06_gap_eV": 2.19, "r2scan_rvv10_gap_without_spin_orbit_coupling_eV": 1.18, "spin_orbit_coupling_included": true, "bare_ionisation_energy_eV": 2.67, "bare_electron_affinity_eV": 0.48}, "fit": "3 cells of CsCuO(010) on 8 of Zr₂N₂S(0001), with [100] along [1-100], in 90.4 Å² and 250 atoms; the film is strained by +4.2% and −2.0% in the plane and −1.8% along its normal", "values": {"valence_offset_eV": 0.77, "conduction_offset_eV": 1.52, "work_of_separation_J_per_m2": 0.33, "shortest_distance_across_A": 3.25, "interface_dipole_eV": -2.3, "alignment": "staggered (type II), with the lower conduction edge in Zr₂N₂S and the higher valence edge in CsCuO"}, "standard_errors": {"valence_offset_eV": 0.2, "conduction_offset_eV": 0.2, "interface_dipole_eV": 0.2}, "definitions": {"valence_offset_eV": "The film's valence edge less the substrate's.", "conduction_offset_eV": "The film's conduction edge less the substrate's.", "work_of_separation_J_per_m2": "The energy to part the interface into two relaxed slabs, with the film still strained.", "shortest_distance_across_A": "The shortest distance between an atom of the substrate and one of the film.", "interface_dipole_eV": "How far joining raises the film's levels against the substrate's, from where a common vacuum level puts them.", "standard_errors": "Rough allowances for tied endings, a field in a slab, charge in r²SCAN's bands or a semimetal's gap on the k-mesh. They aren't statistical, and leave out the method's own error."}, "search": ["the learned potential PET-MAD, with D3's dispersion, relaxed 32 placings, and has a work of separation of 0.45 J/m² for this one", "Zr₂N₂S ends, before relaxing and in one cell of its face, in N, Zr at 0.4 Å, S at 2.3 Å", "CsCuO ends, before relaxing and in one cell of its face, in Cs, O at 0.5 Å, Cu₂ at 1.8 Å"], "other_endings": [], "bonding": "shortest distance across 3.25 Å (Cs–N, the film's atom first); contacts within 1.17 times their covalent radii and 0.7 Å of both atoms' shortest: Cs–N 3.3 per nm² at 3.25–3.40 Å, Cs–Zr 2.2 per nm² at 3.93–4.01 Å", "structure": {"cell_A": [[0.0, 6.256, 0.0], [-14.447, 0.0, 0.0], [0.0, 0.0, 64.0]], "symbols": "N Zr S Zr N N Zr S Zr N N Zr S Zr N N Zr S Zr N N Zr S Zr N N Zr S Zr N N Zr S Zr N N Zr S Zr N N Zr S Zr N N Zr S Zr N N Zr S Zr N N Zr S Zr N N Zr S Zr N N Zr S Zr N N Zr S Zr N N Zr S Zr N N Zr S Zr N N Zr S Zr N N Zr S Zr N N Zr S Zr N N Zr S Zr N N Zr S Zr N N Zr S Zr N N Zr S Zr N N Zr S Zr N N Zr S Zr N N Zr S Zr N N Zr S Zr N N Zr S Zr N N Zr S Zr N N Zr S Zr N N Zr S Zr N Cs O Cu Cu O Cs Cs O Cu Cu O Cs Cs O Cu Cu O Cs Cs O Cu Cu O Cs Cs O Cu Cu O Cs Cs O Cu Cu O Cs Cs O Cu Cu O Cs Cs O Cu Cu O Cs Cs O Cu Cu O Cs Cs O Cu Cu O Cs Cs O Cu Cu O Cs Cs O Cu Cu O Cs Cs O Cu Cu O Cs Cs O Cu Cu O Cs Cs O Cu Cu O Cs", "substrate_atoms": 160, "positions_from_the_learned_potential_A": [[-9.03, 1.05, 6.54], [-10.83, 2.09, 7.08], [-10.83, 0.0, 8.95], [-10.84, 2.09, 10.85], [-9.03, 1.04, 11.28], [-10.84, 2.09, 13.02], [-9.03, 1.04, 13.47], [-10.84, -0.0, 15.36], [-9.03, 1.04, 17.26], [-10.84, 2.09, 17.7], [-9.03, 1.04, 19.44], [-10.84, 2.09, 19.89], [-10.84, -0.0, 21.78], [-10.84, 2.09, 23.68], [-9.03, 1.04, 24.12], [-10.84, 2.09, 25.87], [-9.03, 1.05, 26.28], [-10.83, 0.0, 28.23], [-9.03, 1.06, 30.1], [-10.83, 2.11, 30.64], [-10.83, 4.18, 6.54], [-12.64, 5.22, 7.08], [-12.64, 3.13, 8.95], [-12.64, 5.21, 10.85], [-10.84, 4.17, 11.28], [-12.64, 5.21, 13.02], [-10.84, 4.17, 13.47], [-12.64, 3.13, 15.36], [-10.84, 4.17, 17.26], [-12.64, 5.21, 17.7], [-10.84, 4.17, 19.44], [-12.64, 5.21, 19.89], [-12.64, 3.13, 21.78], [-12.64, 5.21, 23.68], [-10.84, 4.17, 24.12], [-12.64, 5.21, 25.87], [-10.83, 4.17, 26.28], [-12.65, 3.13, 28.22], [-10.84, 4.18, 30.03], [-12.65, 5.23, 30.66], [-5.42, 1.05, 6.54], [-7.22, 2.09, 7.08], [-7.22, 0.0, 8.95], [-7.23, 2.09, 10.85], [-5.42, 1.04, 11.28], [-7.22, 2.09, 13.02], [-5.42, 1.04, 13.47], [-7.22, -0.0, 15.36], [-5.42, 1.04, 17.26], [-7.22, 2.09, 17.7], [-5.42, 1.04, 19.44], [-7.22, 2.09, 19.89], [-7.22, -0.0, 21.78], [-7.22, 2.09, 23.68], [-5.42, 1.04, 24.12], [-7.22, 2.09, 25.87], [-5.42, 1.04, 26.28], [-7.23, 0.0, 28.22], [-5.42, 1.06, 30.02], [-7.22, 2.11, 30.64], [-7.22, 4.18, 6.54], [-9.03, 5.22, 7.08], [-9.03, 3.13, 8.95], [-9.03, 5.21, 10.85], [-7.22, 4.17, 11.28], [-9.03, 5.21, 13.02], [-7.22, 4.17, 13.47], [-9.03, 3.13, 15.36], [-7.22, 4.17, 17.26], [-9.03, 5.21, 17.7], [-7.22, 4.17, 19.44], [-9.03, 5.21, 19.89], [-9.03, 3.13, 21.78], [-9.03, 5.21, 23.68], [-7.22, 4.17, 24.12], [-9.03, 5.21, 25.87], [-7.22, 4.17, 26.28], [-9.03, 3.12, 28.22], [-7.21, 4.18, 30.05], [-9.03, 5.2, 30.66], [-1.8, 1.05, 6.54], [-3.61, 2.09, 7.08], [-3.61, 0.0, 8.95], [-3.61, 2.09, 10.85], [-1.81, 1.04, 11.28], [-3.61, 2.09, 13.02], [-1.81, 1.04, 13.47], [-3.61, -0.0, 15.36], [-1.81, 1.04, 17.26], [-3.61, 2.09, 17.7], [-1.81, 1.04, 19.44], [-3.61, 2.09, 19.89], [-3.61, -0.0, 21.78], [-3.61, 2.09, 23.68], [-1.81, 1.04, 24.12], [-3.61, 2.08, 25.87], [-1.81, 1.04, 26.28], [-3.61, 6.24, 28.22], [-1.8, 1.03, 30.05], [-3.62, 2.06, 30.64], [-3.61, 4.18, 6.54], [-5.42, 5.22, 7.08], [-5.42, 3.13, 8.95], [-5.42, 5.21, 10.85], [-3.61, 4.17, 11.28], [-5.42, 5.21, 13.02], [-3.61, 4.17, 13.47], [-5.42, 3.13, 15.36], [-3.61, 4.17, 17.26], [-5.42, 5.21, 17.7], [-3.61, 4.17, 19.44], [-5.42, 5.21, 19.89], [-5.42, 3.13, 21.78], [-5.42, 5.21, 23.68], [-3.61, 4.17, 24.12], [-5.42, 5.21, 25.87], [-3.61, 4.17, 26.28], [-5.41, 3.13, 28.22], [-3.61, 4.16, 30.08], [-5.41, 5.23, 30.66], [-12.64, 1.05, 6.54], [-14.44, 2.09, 7.08], [-14.45, 0.0, 8.95], [-0.0, 2.09, 10.85], [-12.64, 1.04, 11.28], [0.0, 2.09, 13.02], [-12.64, 1.04, 13.47], [0.0, 0.0, 15.36], [-12.64, 1.04, 17.26], [0.0, 2.09, 17.7], [-12.64, 1.04, 19.44], [0.0, 2.09, 19.89], [0.0, 0.0, 21.78], [0.0, 2.09, 23.68], [-12.64, 1.04, 24.12], [-0.0, 2.09, 25.87], [-12.64, 1.04, 26.28], [-0.0, 6.24, 28.22], [-12.63, 1.06, 30.03], [-14.44, 2.06, 30.64], [-14.44, 4.18, 6.54], [-1.8, 5.22, 7.08], [-1.81, 3.13, 8.95], [-1.81, 5.21, 10.85], [0.0, 4.17, 11.28], [-1.81, 5.21, 13.02], [0.0, 4.17, 13.47], [-1.81, 3.13, 15.36], [0.0, 4.17, 17.26], [-1.81, 5.21, 17.7], [0.0, 4.17, 19.44], [-1.81, 5.21, 19.89], [-1.81, 3.13, 21.78], [-1.81, 5.21, 23.68], [0.0, 4.17, 24.12], [-1.81, 5.21, 25.87], [-14.45, 4.17, 26.28], [-1.81, 3.13, 28.24], [-14.45, 4.16, 30.07], [-1.8, 5.22, 30.69], [-6.81, 5.39, 57.46], [-6.79, 2.29, 57.0], [-3.18, 2.26, 55.67], [-5.57, 2.26, 55.68], [-4.38, 2.24, 54.29], [-4.39, 5.38, 53.86], [-6.79, 2.25, 52.41], [-6.79, 5.37, 52.02], [-3.18, 5.37, 50.65], [-5.59, 5.38, 50.65], [-4.38, 5.38, 49.28], [-4.38, 2.25, 48.89], [-6.79, 5.38, 47.39], [-6.79, 2.25, 47.0], [-3.18, 2.25, 45.63], [-5.59, 2.25, 45.64], [-4.38, 2.25, 44.26], [-4.38, 5.38, 43.87], [-6.79, 2.25, 42.38], [-6.79, 5.37, 41.98], [-3.18, 5.37, 40.61], [-5.59, 5.38, 40.62], [-4.38, 5.38, 39.25], [-4.38, 2.25, 38.85], [-6.77, 5.29, 37.4], [-6.91, 2.08, 36.94], [-3.31, 2.92, 35.67], [-5.81, 2.74, 35.67], [-4.62, 3.61, 34.66], [-4.57, 6.25, 33.65], [-11.62, 5.39, 57.46], [-11.6, 2.29, 57.0], [-8.0, 2.26, 55.67], [-10.39, 2.26, 55.68], [-9.2, 2.24, 54.29], [-9.2, 5.38, 53.86], [-11.61, 2.25, 52.41], [-11.61, 5.37, 52.02], [-7.99, 5.37, 50.65], [-10.4, 5.38, 50.65], [-9.2, 5.38, 49.28], [-9.2, 2.25, 48.89], [-11.61, 5.38, 47.39], [-11.61, 2.25, 47.0], [-7.99, 2.25, 45.63], [-10.4, 2.25, 45.64], [-9.2, 2.25, 44.26], [-9.2, 5.38, 43.87], [-11.61, 2.25, 42.38], [-11.61, 5.37, 41.98], [-7.99, 5.37, 40.61], [-10.4, 5.38, 40.62], [-9.2, 5.38, 39.25], [-9.2, 2.25, 38.85], [-11.58, 5.28, 37.39], [-11.6, 2.15, 36.94], [-8.02, 1.47, 35.64], [-10.49, 1.51, 35.65], [-9.27, 0.73, 34.59], [-9.22, 4.25, 33.7], [-1.99, 5.39, 57.46], [-1.97, 2.29, 57.0], [-12.81, 2.26, 55.67], [-0.76, 2.26, 55.68], [-14.01, 2.24, 54.29], [-14.02, 5.38, 53.86], [-1.97, 2.25, 52.41], [-1.98, 5.37, 52.02], [-12.81, 5.37, 50.65], [-0.77, 5.38, 50.65], [-14.02, 5.38, 49.28], [-14.01, 2.25, 48.89], [-1.97, 5.38, 47.39], [-1.98, 2.25, 47.0], [-12.81, 2.25, 45.63], [-0.77, 2.25, 45.64], [-14.02, 2.25, 44.26], [-14.01, 5.38, 43.87], [-1.97, 2.25, 42.38], [-1.98, 5.37, 41.98], [-12.81, 5.37, 40.61], [-0.77, 5.38, 40.62], [-14.02, 5.38, 39.25], [-14.01, 2.25, 38.85], [-1.96, 5.62, 37.32], [-2.06, 2.31, 36.84], [-12.74, 2.71, 35.65], [-0.8, 2.82, 35.64], [-13.95, 3.44, 34.57], [-13.88, 6.13, 33.59]], "relaxed_positions_A": [[-9.03, 1.05, 6.54], [-10.83, 2.09, 7.08], [-10.83, 0.0, 8.95], [-10.84, 2.09, 10.85], [-9.03, 1.04, 11.28], [-10.84, 2.09, 13.02], [-9.03, 1.04, 13.47], [-10.84, 0.0, 15.36], [-9.03, 1.04, 17.26], [-10.84, 2.09, 17.7], [-9.03, 1.04, 19.44], [-10.84, 2.09, 19.89], [-10.84, 0.0, 21.78], [-10.84, 2.09, 23.68], [-9.03, 1.04, 24.12], [-10.84, 2.09, 25.88], [-9.03, 1.04, 26.29], [-10.83, 0.0, 28.23], [-9.03, 1.05, 30.11], [-10.84, 2.1, 30.62], [-10.83, 4.18, 6.54], [-12.64, 5.22, 7.08], [-12.64, 3.13, 8.95], [-12.64, 5.21, 10.85], [-10.84, 4.17, 11.28], [-12.64, 5.21, 13.02], [-10.84, 4.17, 13.47], [-12.64, 3.13, 15.36], [-10.84, 4.17, 17.26], [-12.64, 5.21, 17.7], [-10.84, 4.17, 19.44], [-12.64, 5.21, 19.89], [-12.64, 3.13, 21.78], [-12.64, 5.21, 23.68], [-10.84, 4.17, 24.12], [-12.64, 5.21, 25.88], [-10.83, 4.17, 26.29], [-12.65, 3.13, 28.23], [-10.85, 4.17, 30.05], [-12.65, 5.22, 30.65], [-5.42, 1.05, 6.54], [-7.22, 2.09, 7.08], [-7.22, 0.0, 8.95], [-7.23, 2.09, 10.85], [-5.42, 1.04, 11.28], [-7.22, 2.09, 13.02], [-5.42, 1.04, 13.47], [-7.22, 0.0, 15.36], [-5.42, 1.04, 17.26], [-7.22, 2.09, 17.7], [-5.42, 1.04, 19.44], [-7.22, 2.09, 19.89], [-7.22, 0.0, 21.78], [-7.22, 2.09, 23.68], [-5.42, 1.04, 24.12], [-7.22, 2.09, 25.88], [-5.42, 1.04, 26.29], [-7.23, 0.0, 28.23], [-5.42, 1.05, 30.04], [-7.22, 2.1, 30.62], [-7.22, 4.18, 6.54], [-9.03, 5.22, 7.08], [-9.03, 3.13, 8.95], [-9.03, 5.21, 10.85], [-7.22, 4.17, 11.28], [-9.03, 5.21, 13.02], [-7.22, 4.17, 13.47], [-9.03, 3.13, 15.36], [-7.22, 4.17, 17.26], [-9.03, 5.21, 17.7], [-7.22, 4.17, 19.44], [-9.03, 5.21, 19.89], [-9.03, 3.13, 21.78], [-9.03, 5.21, 23.68], [-7.22, 4.17, 24.12], [-9.03, 5.21, 25.87], [-7.22, 4.17, 26.29], [-9.03, 3.12, 28.22], [-7.22, 4.17, 30.06], [-9.03, 5.19, 30.65], [-1.8, 1.05, 6.54], [-3.61, 2.09, 7.08], [-3.61, 0.0, 8.95], [-3.61, 2.09, 10.85], [-1.81, 1.04, 11.28], [-3.61, 2.09, 13.02], [-1.81, 1.04, 13.47], [-3.61, 0.0, 15.36], [-1.81, 1.04, 17.26], [-3.61, 2.09, 17.7], [-1.81, 1.04, 19.44], [-3.61, 2.09, 19.89], [-3.61, 0.0, 21.78], [-3.61, 2.09, 23.68], [-1.81, 1.04, 24.12], [-3.61, 2.09, 25.88], [-1.81, 1.04, 26.29], [-3.61, 6.24, 28.23], [-1.81, 1.03, 30.06], [-3.62, 2.06, 30.62], [-3.61, 4.18, 6.54], [-5.42, 5.22, 7.08], [-5.42, 3.13, 8.95], [-5.42, 5.21, 10.85], [-3.61, 4.17, 11.28], [-5.42, 5.21, 13.02], [-3.61, 4.17, 13.47], [-5.42, 3.13, 15.36], [-3.61, 4.17, 17.26], [-5.42, 5.21, 17.7], [-3.61, 4.17, 19.44], [-5.42, 5.21, 19.89], [-5.42, 3.13, 21.78], [-5.42, 5.21, 23.68], [-3.61, 4.17, 24.12], [-5.42, 5.21, 25.88], [-3.61, 4.17, 26.29], [-5.41, 3.14, 28.23], [-3.61, 4.15, 30.09], [-5.41, 5.22, 30.64], [-12.64, 1.05, 6.54], [-14.44, 2.09, 7.08], [-14.45, 0.0, 8.95], [-0.0, 2.09, 10.85], [-12.64, 1.04, 11.28], [0.0, 2.09, 13.02], [-12.64, 1.04, 13.47], [0.0, 0.0, 15.36], [-12.64, 1.04, 17.26], [0.0, 2.09, 17.7], [-12.64, 1.04, 19.44], [0.0, 2.09, 19.89], [0.0, 0.0, 21.78], [0.0, 2.09, 23.68], [-12.64, 1.04, 24.12], [-0.0, 2.09, 25.88], [-12.64, 1.04, 26.29], [-0.0, 6.24, 28.23], [-12.64, 1.05, 30.04], [-14.44, 2.06, 30.62], [-14.44, 4.18, 6.54], [-1.8, 5.22, 7.08], [-1.81, 3.13, 8.95], [-1.81, 5.21, 10.85], [0.0, 4.17, 11.28], [-1.81, 5.21, 13.02], [0.0, 4.17, 13.47], [-1.81, 3.13, 15.36], [0.0, 4.17, 17.26], [-1.81, 5.21, 17.7], [0.0, 4.17, 19.44], [-1.81, 5.21, 19.89], [-1.81, 3.13, 21.78], [-1.81, 5.21, 23.68], [0.0, 4.17, 24.12], [-1.81, 5.21, 25.87], [-14.45, 4.17, 26.29], [-1.81, 3.13, 28.24], [-14.45, 4.15, 30.09], [-1.8, 5.21, 30.67], [-6.82, 5.39, 57.43], [-6.8, 2.29, 56.97], [-3.2, 2.26, 55.63], [-5.59, 2.27, 55.64], [-4.4, 2.24, 54.26], [-4.4, 5.38, 53.82], [-6.8, 2.25, 52.38], [-6.81, 5.38, 51.99], [-3.19, 5.38, 50.61], [-5.6, 5.38, 50.62], [-4.4, 5.38, 49.25], [-4.4, 2.25, 48.86], [-6.8, 5.38, 47.36], [-6.81, 2.25, 46.97], [-3.19, 2.25, 45.6], [-5.6, 2.25, 45.6], [-4.4, 2.25, 44.23], [-4.4, 5.38, 43.84], [-6.8, 2.25, 42.34], [-6.81, 5.38, 41.95], [-3.19, 5.38, 40.58], [-5.6, 5.38, 40.58], [-4.4, 5.38, 39.21], [-4.4, 2.25, 38.82], [-6.78, 5.31, 37.37], [-6.87, 2.09, 36.92], [-3.29, 2.87, 35.61], [-5.75, 2.71, 35.65], [-4.59, 3.51, 34.55], [-4.55, 6.21, 33.71], [-11.64, 5.39, 57.43], [-11.62, 2.29, 56.97], [-8.01, 2.26, 55.63], [-10.4, 2.27, 55.64], [-9.21, 2.24, 54.26], [-9.22, 5.38, 53.82], [-11.62, 2.25, 52.38], [-11.62, 5.38, 51.99], [-8.01, 5.38, 50.61], [-10.42, 5.38, 50.62], [-9.21, 5.38, 49.25], [-9.21, 2.25, 48.86], [-11.62, 5.38, 47.36], [-11.62, 2.25, 46.97], [-8.01, 2.25, 45.6], [-10.42, 2.25, 45.6], [-9.21, 2.25, 44.23], [-9.21, 5.38, 43.84], [-11.62, 2.25, 42.34], [-11.62, 5.38, 41.95], [-8.01, 5.38, 40.58], [-10.42, 5.38, 40.58], [-9.21, 5.38, 39.21], [-9.21, 2.25, 38.82], [-11.61, 5.3, 37.36], [-11.62, 2.15, 36.92], [-8.02, 1.55, 35.62], [-10.48, 1.59, 35.62], [-9.26, 0.9, 34.49], [-9.21, 4.34, 33.78], [-2.0, 5.39, 57.43], [-1.99, 2.29, 56.97], [-12.83, 2.26, 55.63], [-0.77, 2.27, 55.64], [-14.03, 2.24, 54.26], [-14.03, 5.38, 53.82], [-1.99, 2.25, 52.38], [-1.99, 5.38, 51.99], [-12.82, 5.38, 50.61], [-0.78, 5.38, 50.62], [-14.03, 5.38, 49.25], [-14.03, 2.25, 48.86], [-1.99, 5.38, 47.36], [-1.99, 2.25, 46.97], [-12.82, 2.25, 45.6], [-0.78, 2.25, 45.6], [-14.03, 2.25, 44.23], [-14.03, 5.38, 43.84], [-1.99, 2.25, 42.34], [-1.99, 5.38, 41.95], [-12.82, 5.38, 40.58], [-0.78, 5.38, 40.58], [-14.03, 5.38, 39.21], [-14.03, 2.25, 38.82], [-1.98, 5.6, 37.29], [-2.04, 2.3, 36.8], [-12.76, 2.7, 35.62], [-0.79, 2.82, 35.58], [-13.95, 3.41, 34.49], [-13.9, 6.15, 33.67]], "largest_force_eV_per_A": 0.028}, "notes_on_the_results": {"warnings": ["The slab of CsCuO carries a field, by which its levels are put 0.23 eV higher at the interface than in its middle. The values are less sure for that.", "In r²SCAN's narrower gaps the two crystals' bands overlap, so charge that passes between them may make the offsets too small.", "The joined cell has rearranged, moving an atom of O in CsCuO by 1.4 Å, and another search could end elsewhere.", "Alone, the slab of CsCuO has rearranged, moving an atom of O by 1.6 Å, much as in the joined cell. Its bare levels are that slab's, and the work is measured against it.", "The calculated cell of CsCuO differs in shape from its measured one by over 5%, so the fit and the strains may not be the real crystal's."]}, "run_times": ["structure search with the learned potential PET-MAD and D3 (250 atoms): 775 s on 16 vCPUs (AMD EPYC).", "r²SCAN+rVV10 potentials and edges of a bulk crystal in our DFT code, 2 runs (6 to 10 atoms): 5 to 8 s each on 16 vCPUs (AMD EPYC).", "HSE06 band edges of a bulk crystal in our DFT code, 2 runs (6 to 10 atoms): 8 to 9 s each on 16 vCPUs (AMD EPYC).", "r²SCAN+rVV10 relaxation of a slab in our DFT code (250 atoms): 985 s on 60 vCPUs (Intel Xeon).", "r²SCAN+rVV10 single point of a slab in our DFT code (250 atoms): 598 s on 60 vCPUs (Intel Xeon).", "r²SCAN+rVV10 relaxation of a slab in our DFT code, 2 runs (90 to 160 atoms): 443 to 506 s each on 16 vCPUs (Intel Xeon).", "r²SCAN+rVV10 single point of a slab in our DFT code, 2 runs (90 to 160 atoms): 180 to 198 s each on 16 vCPUs (Intel Xeon)."]}